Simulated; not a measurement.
{"formula": "LiGaO2", "space_group": "R-3m", "property": "large polarons", "method": {"name": "r²SCAN, by Fröhlich's model and Feynman's solution of it, from the band masses, the Born charges and the vibrations at Γ", "program": "dft", "known_error": "In our tests on six simple semiconductors and halides, the electrons' coupling lay within 20% of the value that follows from measurements in five (listed by Devreese, arXiv:cond-mat/0004497) and was half of it in CuCl (whose measured phonon we took from memory), and holes, edges of d or f bands and compounds of Pb, Bi or Po weren't tested."}, "notes": ["Masses are in electron masses, at the polar phonons' energy from each band edge, and α is the Fröhlich coupling. The model leaves out short-range forces, which can trap a carrier whatever its α.", "Here k is in the reciprocal vectors of the cell that is given.", "The remaining notes are on the crystal's structure and ground state.", "The measured crystal that matches it was made under high pressure, and may be only metastable at normal pressure.", "A real form can lie above another if it is made at high pressure or temperature. DFT can also misrank two forms, as r²SCAN puts rutile above anatase, and hcp Co above bcc.", "The gap in r²SCAN is typically 20 to 30% too narrow, by our tests."], "caution": "Some of these results are doubtful; see the notes after them.", "values": {"electron_frohlich_coupling": 1.89, "electron_polaron_binding_meV": 159, "electron_polaron_mass_m_e": 0.61, "hole_frohlich_coupling": null, "hole_polaron_binding_meV": null, "hole_polaron_mass_m_e": null, "mean_longitudinal_polar_phonon_meV": 82}, "structure": {"cell": {"a": 2.908, "c": 14.408}, "sites": [["Li", "3a", 0, 0, 0], ["Ga", "3b", 0, 0, 0.5], ["O", "6c", 0, 0, 0.2415]], "relaxed_in": "r²SCAN", "starting_structure": "a measured one from the Crystallography Open Database"}, "ground_state": {"method": "r²SCAN", "program": "dft", "energy_above_hull_meV_per_atom": 38, "magnetic_order": "none"}, "notes_on_the_results": {"notes": ["ε∞ is 3.46 and ε₀ is 15.3, and 1/ε∞ − 1/ε₀, as a mean over directions, is 0.223. The longitudinal polar modes that screen most lie at about 84 meV.", "Electrons, at Γ: the conductivity mass is 0.42, and α uses ⟨√m⟩² = 0.43. Summed over the polar modes, α is 1.89, and with a mean phonon of 82 meV the length √(ħ/2mω) is 10.4 Å. The polaron is bound by 159 meV, and its mass is 0.61.", "Holes, at a point near k = (0.17, 0.18, 0.01): the conductivity mass is 1.6, and α uses ⟨√m⟩² = 2.0. Summed over the polar modes, α is 4.10, and with a mean phonon of 82 meV the length √(ħ/2mω) is 4.8 Å. The polaron is bound by 358 meV, and its mass is 7.2. With the band's anisotropy, the coupling is taken to add to the polaron's mass as α = 5.27 would in a round band. By direction and band, the masses run from about 0.74 to 6.1 or more, so one mass stands for them only roughly. So heavy a carrier, with so short a length, may really be a small polaron, which this model doesn't describe. None of these numbers for the holes counts as a value, since in r²SCAN another valley at a point near k = (0, 0.18, 1.19), or a flat stretch of the band, lies within 0.05 eV of their edge, and the model leaves that out.", "The remaining notes are on the crystal's structure and ground state.", "The crystal lies 38 meV per atom above another structure of this formula, a measured one (COD 1526802) in space group Pna2_1."]}, "run_times": {"this_property": ["r²SCAN DFPT Γ-point phonons, permittivity and Born charges with their ground state (4 atoms, 256 k-points, further k-points of its own for the field's response): 15 s on 4 vCPUs (Intel Xeon).", "r²SCAN single point with band energies, 5 runs (4 atoms, 256 k-points): from 4 s (bands at 56 k-points) to 6 s (bands at 393 k-points) on 4 vCPUs (Intel Xeon), summing to 23 s.", "Together these used 2.5 vCPU-minutes."]}}